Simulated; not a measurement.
{"formula": "Rb2NaVSe4", "space_group": "Fddd", "property": "orbital make-up of the electronic states", "method": {"name": "r²SCAN+rVV10, with Löwdin's projections of the states", "program": "our DFT code", "known_error": "In our tests on 61 crystals, our DFT code and VASP agreed within 0.05 eV on a centre and 1 point on a share nine times in ten, but another choice of orbitals often changes a share by 10 to 60% of itself, and typically moves a centre by 0.1 eV, or by 0.3 for an early metal's d and 0.7 for a metal's p."}, "notes": ["Our DFT code projects the states on free atoms' orbitals, made orthogonal by Löwdin's method, and our own script averages over energy, so counts and shares are approximate.", "A shell's centre is the mean energy of the middle 80% of its filled states, over all its element's atoms, and its marks are the means around their 10% and 90% points. Its count includes its share of the bonds, so a formally empty shell has one too.", "Energies are from the valence-band top, and states are counted down to −17 eV. A shell may have gaps between its marks, so its centre is a mean and needn't be a level. Weight in a distant band can pull a mark far out, and the centre too.", "The shares of the highest filled and the lowest empty state are means over any states that are degenerate with them. Those within 0.3 eV can differ, since a flatter band nearby can outweigh that state.", "The rest of the states lies in shells that aren't named, such as most elements' outer s, or in no orbital, as between the atoms. Most metals' empty p shells aren't projected on, so their neighbours' counts and shares take in part of that weight.", "These states are calculated without spin–orbit coupling, which would split Rb 4p and Se 4p.", "The remaining notes are on the crystal's structure and ground state.", "The gap in r²SCAN+rVV10 is typically 20 to 30% too narrow, by our tests."], "structure": {"origin_choice": 2, "cell": {"a": 6.688, "b": 13.432, "c": 23.277}, "sites": [["Rb", "16g", 0.125, 0.125, 0.4433], ["Na", "8a", 0.125, 0.125, 0.125], ["V", "8b", 0.125, 0.125, 0.625], ["Se", "32h", 0.0666, 0.2747, 0.9322]], "relaxed_in": "r²SCAN+rVV10", "starting_structure": "a calculated one, made by putting other elements into a structure from the Materials Project or the Crystallography Open Database and relaxing it with the learned potential PET-OMat"}, "values": {"filled_shells": {"Rb 4p": {"electrons_per_atom": 6.0, "centre_eV": -10.43, "lower_mark_eV": -10.6, "upper_mark_eV": -10.3}, "V 3d": {"electrons_per_atom": 3.7, "centre_eV": -1.99, "lower_mark_eV": -4.0, "upper_mark_eV": -1.6}, "Se 4p": {"electrons_per_atom": 4.8, "centre_eV": -1.55, "lower_mark_eV": -2.5, "upper_mark_eV": -0.3}}, "shares_within_0.3_eV_of_the_valence_band_top_percent": {"Se 4p": 97, "V 3d": 1, "the rest": 2}, "shares_within_0.3_eV_of_the_conduction_band_bottom_percent": {"V 3d": 70, "Se 4p": 22, "the rest": 7}, "shares_of_the_highest_filled_state_percent": {"Se 4p": 97, "V 3d": 1, "the rest": 2}, "shares_of_the_lowest_empty_state_percent": {"V 3d": 73, "Se 4p": 16, "the rest": 11}}, "ground_state": {"method": "r²SCAN+rVV10", "program": "our DFT code", "energy_above_hull_meV_per_atom": 31, "magnetic_order": "none"}, "notes_on_the_results": {"notes": ["The highest energy at which Rb 4p holds most of the states is −10.24 eV, and the next band begins 7.15 eV above that."]}, "run_times": {"this_property": ["Our DFT code, r²SCAN+rVV10 single point with density of states (16 atoms, 5×5×5 k-mesh, 10×10×10 k-mesh for the density of states): 85 s on 16 vCPUs (Intel Xeon)."]}}